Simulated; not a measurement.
{"material": "amorphous C₆₃H₃₇ at 2.652 g/cm³", "family": "covalent amorphous films", "design": {"base": "C", "second": "H", "second_percent": 37, "third": null, "third_percent": 0, "fourth": null, "fourth_percent": 0, "packing": 102}, "nominal_atomic_percent": {"C": 63.0, "H": 37.0}, "method": "One cell of this glass, which learned potentials quenched from the melt and DFT then relaxed. One cell's values scatter about the glass's. Springs hindered gas molecules from forming while it was hot, and where there is Si they also hinder any O from bonding to C or H. The density is an input. So fast a quench leaves far more dangling bonds than a real film has, and the composition may really crystallise or unmix. VASP then calculated the cells in r²SCAN+rVV10 at one k-point, without spin. A cell counts as relaxed if no force is over 0.15 eV/Å. A learned potential proposes how the ions follow a strain or a field, and directions in which it slides are pinned. That can leave one cell's modulus a fifth too high. The moduli are Voigt's averages, an upper bound. Neighbours are counted within 0.4 Å of the sum of their covalent radii but not across four-membered rings, and their means are over the atoms other than hydrogen. The mean bond length averages each kind of bond's median, and leaves out bonds to hydrogen. The formation energy is from the elements' crystals and molecules, whose runs had their own cutoff and k-meshes, with no correction. The electrons' responses are plain r²SCAN's. The spectrum is of independent electrons on a finer mesh, with the empty bands raised by HSE06's shift. The index is at 633 nm, from ε∞ in a finite field, with that spectrum's dispersion. A defect's absorption can pull a cell's index below √ε∞.", "check_against_measurements": {"summary": "Against measurements on deposited films, at their measured densities, this method's mean error, and its root-mean-square error in a change, were: Young's modulus 15% high and 31% (9 cases, and 4 with no value); index 31% high and 76% (10 cases, and 7 with no value); dielectric constant κ 4% low and 23% (13 cases, and 1 with no value). Over amorphous materials of all sorts, they were 1% high and 2% for 50 bond lengths, and 1% high and 13% for 53 coordination numbers. The index did no better than predicting no change. No formation energy or thermal conductivity was compared.", "properties": {"Young's modulus": {"bar": "missed, with an error in a change of 31%, against a bar of 22% and 143% for predicting no change", "least_change_taken_as_resolved": "37%"}, "dielectric constant κ": {"bar": "missed, with an error in a change of 23%, against a bar of 15% and 40% for predicting no change", "least_change_taken_as_resolved": "27%"}, "mean bond length": {"bar": "missed, with an error in a change of 2.7% among films, against a bar of 2% and 22% for predicting no change", "least_change_taken_as_resolved": "4%"}, "mean coordination number": {"bar": "missed, with an error in a change of 13% (15% among films), against a bar of 10% and 69% for predicting no change", "least_change_taken_as_resolved": "17%"}}, "failed": {"refractive index": "an error in a change of 76%, against a bar of 3.5% and 18% for predicting no change"}}, "atoms_in_the_cell": {"C": 86, "H": 50}, "density_g_per_cm3": 2.652, "youngs_modulus_gpa": 494.642, "mean_coordination": 3.791, "mean_bond_length_angstrom": 1.503, "formation_energy_ev_per_atom": 0.31, "pressure_gpa": 29.363, "bulk_modulus_gpa": 304.014, "shear_modulus_gpa": 201.266, "failures": [], "structure_from_the_learned_potential": {"cubic_cell_side_angstrom": 8.786, "positions_angstrom": {"C": [[8.736, 0.789, 0.002], [3.915, 6.53, 1.318], [5.743, 1.98, 3.839], [0.971, 2.373, 5.841], [3.846, 5.322, 5.456], [3.964, 4.815, 3.128], [7.094, 4.114, 7.822], [8.509, 3.798, 3.863], [2.631, 6.768, 0.47], [4.224, 0.153, 3.202], [7.344, 6.416, 7.037], [0.516, 8.705, 6.319], [3.614, 7.26, 6.965], [8.654, 4.803, 1.363], [1.168, 3.863, 3.304], [0.239, 7.026, 0.772], [5.565, 1.174, 6.63], [5.453, 4.406, 3.366], [6.895, 1.309, 3.278], [1.251, 4.766, 2.075], [0.842, 7.263, 6.219], [1.784, 2.583, 3.001], [2.084, 4.384, 0.901], [2.546, 4.974, 7.389], [1.187, 7.915, 7.482], [5.629, 4.012, 8.096], [0.445, 8.717, 3.039], [7.459, 5.53, 8.228], [8.088, 6.996, 1.859], [7.57, 7.808, 7.638], [0.233, 0.747, 4.189], [8.555, 6.219, 6.058], [8.602, 6.201, 4.513], [1.693, 8.262, 2.624], [7.757, 5.653, 2.226], [5.462, 7.966, 2.764], [5.223, 3.787, 0.703], [8.571, 3.169, 5.329], [1.058, 0.934, 5.389], [0.051, 8.054, 8.465], [6.113, 2.779, 5.065], [1.967, 6.846, 5.338], [3.91, 2.066, 5.134], [5.304, 2.552, 1.485], [5.871, 6.22, 6.498], [2.965, 2.704, 8.225], [7.99, 8.165, 2.538], [2.196, 2.218, 1.785], [5.183, 2.937, 2.903], [2.884, 7.909, 4.847], [6.695, 0.062, 2.522], [8.019, 3.108, 8.418], [3.41, 1.31, 7.939], [4.687, 1.039, 4.345], [2.945, 6.046, 6.335], [5.095, 7.445, 1.424], [1.804, 6.065, 2.621], [8.748, 5.664, 0.145], [4.906, 1.163, 7.93], [2.882, 0.244, 0.015], [7.903, 5.219, 3.689], [3.843, 8.148, 5.793], [7.814, 1.26, 4.365], [2.398, 5.371, 0.014], [7.632, 1.664, 8.17], [5.911, 4.232, 4.843], [2.617, 7.762, 8.071], [5.911, 6.803, 3.622], [6.52, 5.483, 3.061], [4.77, 3.686, 6.891], [7.441, 2.186, 5.473], [4.954, 6.908, 7.474], [1.82, 4.676, 4.396], [3.376, 3.728, 7.403], [2.868, 8.381, 3.508], [5.148, 4.902, 5.942], [5.066, 0.176, 5.545], [1.583, 7.144, 1.551], [3.271, 4.749, 4.398], [5.052, 2.46, 6.04], [1.324, 6.072, 4.176], [2.268, 3.033, 0.622], [7.8, 8.755, 6.52], [8.18, 3.409, 1.092], [7.16, 1.304, 6.738], [3.376, 6.089, 2.634]], "H": [[1.566, 4.571, 7.098], [8.467, 3.986, 6.007], [3.009, 1.048, 6.97], [6.777, 1.473, 0.001], [0.716, 5.385, 8.241], [0.895, 2.358, 6.918], [5.407, 7.827, 7.749], [4.86, 6.338, 8.366], [5.077, 6.502, 4.235], [6.864, 4.693, 4.958], [3.594, 6.857, 3.345], [7.18, 4.076, 6.756], [4.204, 4.109, 0.779], [1.999, 1.887, 3.775], [7.227, 3.331, 1.571], [5.8, 4.531, 1.239], [1.946, 0.482, 0.462], [2.596, 1.242, 1.773], [7.925, 3.139, 3.266], [5.352, 5.048, 8.121], [6.776, 8.094, 8.304], [8.696, 0.929, 1.072], [4.157, 0.764, 2.321], [6.699, 5.868, 0.14], [0.245, 5.312, 6.398], [4.122, 2.845, 3.051], [8.337, 7.202, 4.217], [5.884, 8.328, 5.27], [3.538, 0.072, 0.844], [5.852, 6.807, 5.621], [6.659, 7.209, 4.279], [0.218, 3.291, 7.99], [0.046, 2.682, 1.548], [4.331, 5.637, 0.899], [5.001, 8.288, 0.781], [3.103, 1.665, 5.682], [0.862, 1.259, 8.461], [7.384, 1.94, 2.542], [7.403, 8.32, 5.612], [5.976, 6.924, 1.069], [5.203, 0.358, 8.566], [6.6, 0.351, 1.472], [6.19, 1.985, 1.288], [2.076, 0.703, 5.206], [3.554, 4.104, 2.433], [4.475, 1.907, 1.251], [1.911, 2.852, 5.666], [3.553, 2.934, 4.599], [1.513, 4.384, 5.372], [5.301, 2.034, 8.388]]}}, "structure_relaxed_by_dft": {"cubic_cell_side_angstrom": 8.786, "positions_angstrom": {"C": [[8.765, 0.807, 8.777], [3.929, 6.519, 1.32], [5.74, 1.976, 3.834], [0.973, 2.369, 5.838], [3.843, 5.319, 5.46], [3.951, 4.801, 3.138], [7.088, 4.119, 7.828], [8.511, 3.811, 3.857], [2.639, 6.766, 0.47], [4.246, 0.142, 3.195], [7.342, 6.415, 7.047], [0.527, 8.699, 6.312], [3.619, 7.25, 6.973], [8.649, 4.807, 1.362], [1.171, 3.871, 3.303], [0.267, 7.037, 0.773], [5.573, 1.173, 6.631], [5.439, 4.399, 3.367], [6.895, 1.312, 3.269], [1.258, 4.766, 2.069], [0.84, 7.251, 6.224], [1.776, 2.581, 2.992], [2.082, 4.383, 0.9], [2.534, 4.972, 7.391], [1.195, 7.923, 7.479], [5.619, 4.022, 8.093], [0.455, 8.727, 3.024], [7.461, 5.533, 8.236], [8.106, 7.004, 1.849], [7.574, 7.812, 7.646], [0.23, 0.761, 4.175], [8.551, 6.21, 6.063], [8.593, 6.203, 4.52], [1.724, 8.276, 2.63], [7.743, 5.669, 2.208], [5.458, 7.96, 2.771], [5.205, 3.798, 0.702], [8.573, 3.174, 5.328], [1.055, 0.931, 5.373], [0.06, 8.066, 8.468], [6.11, 2.778, 5.059], [1.97, 6.843, 5.351], [3.899, 2.046, 5.133], [5.268, 2.551, 1.476], [5.869, 6.218, 6.513], [2.954, 2.695, 8.219], [8.015, 8.175, 2.533], [2.181, 2.217, 1.766], [5.165, 2.931, 2.898], [2.885, 7.929, 4.87], [6.698, 0.043, 2.54], [8.009, 3.11, 8.425], [3.424, 1.308, 7.955], [4.691, 1.031, 4.347], [2.941, 6.037, 6.343], [5.114, 7.437, 1.429], [1.811, 6.078, 2.618], [8.758, 5.657, 0.146], [4.925, 1.165, 7.941], [2.897, 0.239, 0.029], [7.895, 5.227, 3.681], [3.855, 8.144, 5.791], [7.816, 1.276, 4.353], [2.414, 5.372, 0.024], [7.64, 1.667, 8.17], [5.909, 4.233, 4.844], [2.63, 7.765, 8.07], [5.903, 6.79, 3.636], [6.521, 5.483, 3.075], [4.763, 3.687, 6.889], [7.442, 2.194, 5.47], [4.963, 6.917, 7.484], [1.808, 4.691, 4.398], [3.358, 3.71, 7.381], [2.876, 8.401, 3.504], [5.147, 4.901, 5.942], [5.08, 0.18, 5.547], [1.607, 7.157, 1.543], [3.264, 4.746, 4.414], [5.047, 2.459, 6.039], [1.314, 6.085, 4.174], [2.226, 3.023, 0.598], [7.806, 8.76, 6.517], [8.155, 3.413, 1.097], [7.169, 1.309, 6.734], [3.376, 6.087, 2.644]], "H": [[1.54, 4.596, 7.09], [8.473, 3.984, 6.017], [3.017, 1.034, 6.988], [6.793, 1.45, 0.008], [0.695, 5.351, 8.22], [0.908, 2.362, 6.917], [5.404, 7.858, 7.708], [4.891, 6.389, 8.401], [5.07, 6.473, 4.247], [6.858, 4.692, 4.974], [3.622, 6.833, 3.369], [7.173, 4.08, 6.761], [4.179, 4.108, 0.761], [1.996, 1.881, 3.766], [7.195, 3.338, 1.567], [5.783, 4.54, 1.242], [1.956, 0.478, 0.465], [2.609, 1.25, 1.758], [7.92, 3.159, 3.257], [5.353, 5.053, 8.111], [6.775, 8.101, 8.311], [8.748, 0.971, 1.061], [4.181, 0.771, 2.323], [6.703, 5.874, 0.151], [0.244, 5.302, 6.407], [4.114, 2.826, 3.076], [8.303, 7.206, 4.242], [5.895, 8.318, 5.286], [3.539, 0.057, 0.87], [5.842, 6.814, 5.639], [6.649, 7.199, 4.298], [0.212, 3.3, 8.002], [0.019, 2.69, 1.563], [4.347, 5.629, 0.911], [5.027, 8.277, 0.779], [3.107, 1.63, 5.697], [0.882, 1.276, 8.42], [7.362, 1.926, 2.508], [7.409, 8.324, 5.608], [5.992, 6.908, 1.083], [5.26, 0.388, 8.599], [6.611, 0.329, 1.483], [6.147, 1.97, 1.286], [2.074, 0.713, 5.167], [3.528, 4.114, 2.426], [4.421, 1.933, 1.229], [1.92, 2.84, 5.657], [3.515, 2.892, 4.593], [1.487, 4.393, 5.37], [5.308, 2.051, 8.378]]}}, "run_times": ["melt and quenches on learned NEPs in LAMMPS, and an anneal on PET-MAD-S 1.6, 6 runs (135 to 136 atoms): 7,649 to 9,229 s each on 4 vCPUs (AMD EPYC).", "r²SCAN+rVV10 relaxation in VASP, 6 runs (135 to 136 atoms): 283 to 5,090 s each on 16 vCPUs (AMD EPYC, Intel Xeon).", "r²SCAN response to a field in VASP, with no result, 3 runs: 44 to 219 s each on 16 vCPUs (AMD EPYC, Intel Xeon).", "r²SCAN+rVV10 elastic constants in VASP, 6 runs (135 to 136 atoms): 622 to 1,394 s each on 16 vCPUs (AMD EPYC, Intel Xeon).", "HSE06 levels in VASP, 4 runs (135 atoms): 87 to 355 s each on 16 vCPUs (AMD EPYC, Intel Xeon).", "r²SCAN optical spectrum in VASP, 4 runs (135 atoms): 250 to 771 s each on 16 vCPUs (AMD EPYC, Intel Xeon).", "r²SCAN response to a field in VASP (135 atoms): 1,487 s on 16 vCPUs (AMD EPYC).", "r²SCAN+rVV10 force constants in VASP (135 atoms): 850 s on 16 vCPUs (AMD EPYC)."]}